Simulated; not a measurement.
{"formula": "RaB2H6", "space_group": "R3m", "property": "refractive index and optical absorption", "method": {"name": "r²SCAN+rVV10 by independent particles, moved to HSE06's gap, without excitons, local fields, phonons or spin–orbit coupling", "program": "dft", "known_error": "In our tests on 54 crystals with direct gaps over 1.2 eV, it missed the refractive index measured below the gap by 3% on average, while Abbe numbers were about a quarter too high, and absorption near the edge was often only half the measured."}, "notes": ["Local fields would lower the index and the absorption most for light polarised perpendicular to its layers. In our tests on four layered semiconductors, that index less the one within the layers was 0.2 to 0.6 too high, so a large birefringence may be half the real one, and a small one many times too small or of the wrong sign.", "Coordinates of k are in the reciprocal axes of the conventional cell.", "The remaining notes are on the crystal's structure and ground state.", "Nearly all the compounds of Ra from which the hull is built are copies of like elements' compounds, so a missing competing phase is likelier than usual.", "The gap in r²SCAN+rVV10 is typically 20 to 30% too narrow, by our tests."], "values": {"refractive_index_at_long_wavelengths": 1.78, "electronic_permittivity": 3.17, "refractive_index_at_589_nm": 1.81, "refractive_index_at_589_nm_by_polarisation": {"across c": 1.82, "along c": 1.79}, "birefringence_at_long_wavelengths": 0.027, "birefringence_at_589_nm": 0.026, "abbe_number": 37, "onset_of_direct_absorption_at_1_per_μm_eV": 5.22, "onset_above_band_gap_eV": 0.41, "onset_of_direct_absorption_at_10_per_μm_eV": 5.83, "direct_absorption_at_589_nm_per_μm": 0, "efficiency_of_an_ideal_solar_cell_0.5_μm_thick_by_direct_absorption_percent": 0.0}, "structure": {"cell": {"a": 5.067, "c": 14.058}, "sites": [["Ra", "3a", 0, 0, 0], ["B", "3a", 0, 0, 0.2583], ["B", "3a", 0, 0, 0.3859], ["H", "9b", 0.129, 0.871, 0.4214], ["H", "9b", 0.1296, 0.8704, 0.2245]], "relaxed_in": "r²SCAN+rVV10", "starting_structure": "a guess, made by putting other elements into another crystal's structure, with its cell estimated from like compounds, by learned potentials and a fit to DFT's volumes"}, "ground_state": {"method": "r²SCAN+rVV10", "program": "dft", "energy_above_hull_meV_per_atom": 32, "magnetic_order": "none"}, "notes_on_the_results": {"notes": ["Every transition is moved up by 0.87 eV, which makes the least direct gap 5.00 eV, as in HSE06. The band gap in HSE06 is 4.81 eV, and without phonons nothing is absorbed between the two.", "The transition across r²SCAN+rVV10's least direct gap, at the zone-boundary point k = (0, 0, 1.5), is forbidden or nearly so: its Kane energy 2|p|²/m is under 0.01 eV. The first transition at that point whose mean Kane energy is 1 eV or more lies 1.85 eV higher.", "Up to 12 eV, the mean ε₂, smoothed by 0.1 eV, has peaks of 0.97 at 6.0 eV, 2.6 at 7.0 eV, 7.0 at 8.5 eV and 4.1 at 10.2 eV.", "The onsets share the error of HSE06's gap. In our tests on crystals other than halides to which it gave 4 to 6 eV, HSE06 missed 14 measured band gaps by 0.4 eV on average, nearly always too narrow, and 28 edges of absorption by as much, either way."]}, "run_times": {"this_property": ["HSE06 single point with band energies (9 atoms, 4×4×4 k-mesh, bands at 3 k-points): 12 s on 16 vCPUs (Intel Xeon).", "r²SCAN+rVV10 single point with independent-particle optics, 2 runs (9 atoms, 196 k-points): 23 s (1 k-point for the optics, 21 empty bands) and 83 s (30 empty bands, k·p interpolation between the k-points) on 4 vCPUs (Intel Xeon).", "Together these used 10 vCPU-minutes."]}}